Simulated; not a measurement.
{"title": "HF turning OH into H₂O, with a second HF as the proton's relay, on AlN(10-10), with one OH on each top Al and one H on each top N", "sort": "an anion's removal by an acid", "process": "chemical etching, by neutral molecules or atoms in a vacuum, with no ions, light or solvent", "equation": "*Al + *OH + HF(g) + HF(g) → *Al–F + HF(g) + H₂O(g)", "notation": "A star marks an atom that is bound to the rest of the solid, a dot a dangling bond, and (g) one molecule or atom in the gas.", "surface": "AlN(10-10), with one OH on each top Al and one H on each top N.", "molecules": ["HF, hydrogen fluoride"], "series": [{"series": "A molecule parts over two of the surface's atoms (the etchant: HF; the surface: AlN(10-10), with one OH on each top Al and one H on each top N; the atoms to which its halves are drawn: Al and OH)", "what_changes": "the proton's relay", "here": "HF"}, {"series": "A molecule parts over two of the surface's atoms (the etchant: HF; the proton's relay: HF; the atoms to which its halves are drawn: a cation and OH)", "what_changes": "the surface and its site", "here": "AlN(10-10), with one OH on each top Al and one H on each top N; Al and OH"}], "method": {"slab": "The slab was cut from the bulk crystal, with 4 bilayers and the same ending on its back. That and the lowest 2 bilayers are held. The best arrangements from annealing with the learned potential PET-MAD-S were at most 0.01 eV lower in DFT. For this record DFT relaxed all but the 66 held atoms of the slab's 132 (Al₄₈N₄₈H₂₄O₁₂), in a periodic cell of 10.56 by 9.95 Å at 118° (0.93 nm²) that is 27.5 Å high. The cell's sides and the held atoms' places were set beforehand, with our DFT code, another plane-wave PAW code.", "dft": "Plane-wave PAW DFT in VASP 6.6.1, with a cutoff of 500 eV, the Γ point alone, Gaussian smearing of 0.01 eV and a dipole correction. Each gas is one molecule in a box, at the same cutoff. The PAW datasets are VASP's Al, F_GW_new, H_GW, N_GW_new and O_GW_new, whose projectors are applied in real space on slabs. Structures were converged on r²SCAN+rVV10's own forces, to 0.03 eV/Å unless a doubt says otherwise, by our optimiser, in which a learned potential only chooses the next point. Each energy is then a single point from a fresh start, with its total moment held at a whole number. Where a closed shell on a slab had orbitals that polarise easily, or a narrow gap, a start with opposed moments was tried too, and a triplet if that won, if the gap was narrow or, in r²SCAN+rVV10, if one atom had filled and empty levels close together. A molecule with a small gap was tried at other total moments. Other methods began from r²SCAN+rVV10's moments, and on a slab kept an open shell's total. The lowest state is given, and that search can miss a lower one. The values in HSE06-D3(BJ), rev-vdW-DF2 and RPBE are such single points on r²SCAN+rVV10's structures, and not those methods' own minima or saddles. RPBE has no dispersion term, so can put a state that dispersion binds, as it does a large adsorbed molecule, far too high. Short launches in RPBE start each run, seed its spins, and print the charges of r²SCAN+rVV10's orbitals, which they then hold still. Their energies and forces, of which VASP can warn, aren't used. HSE06's exact exchange is on VASP's coarser grid (PRECFOCK = Fast), which by an estimate puts about 1% of such cases off by 0.02 to 0.05 eV, or over 10% of a small value.", "search": "Paths were searched with the potential PET-MAD (PET-MAD-S 1.6, learned from r²SCAN without spin), with D3(BJ) added. From 3 choices of reacting atoms it relaxed 171 poses with the bonds half made, tried to climb from 21 of them to saddles, and drove the bonds from 16 other starts, and found 29 paths, repeats included. The choices were of these sorts: over two bonded atoms; over two atoms that aren't bonded. 3 of the lowest paths were then tried in DFT. The record gives one that runs downhill from the gas if there is one, and otherwise the lowest, preferring those without side reactions. Each saddle has a negative curvature in DFT, and was followed down on both sides. A lower path, or another reaction altogether, may exist. Any barrier between the gas and the path's start wasn't searched for in DFT. Beside those counts, a second search from 31 new starts, with another learned potential, offered DFT one further path. The lowest product was also sought by a second search, from new starts. DFT also relaxed an adsorbed form that an earlier search had met on this surface, for this step or another. That gave the adsorbed complex.", "zero_point_terms": "They are harmonic, from the vibrations of 17 atoms at and around the reacting bonds, with all the others held. DFT's are from central differences of 0.03 Å, which soften the turning of an X–H, so that a free H₂'s or HF's reads up to about 200i cm⁻¹. "}, "known_errors": ["This sort of step hasn't been checked against measurements. Where 17 saddles from the same search were set against experiments, mostly for small molecules on silicon and metals, r²SCAN+rVV10's energy from the gas was off by 0.38 eV on average (70% of their mean size), and too low in 16. These checks, and any counts of repeated searches, are from calculations in our DFT code, another code. The quickest 26 of 28 steps that were searched afresh in both codes had the same sort of outcome, though in one a search found only a part of the path. Their r²SCAN+rVV10 barriers and other energies differed by a mean 0.018 eV (under 2%), and by at most 0.05 eV but for two reaction energies (0.13 and 0.28 eV), whose searches probably found different products. The other 2 weren't compared.", "In a random 44 steps with a whole barrier, a harder search from another seed moved that by a mean 0.04 eV (3%), and lowered no highest saddle by over 0.05 eV, but in two it found only a barrier 0.3 or 0.5 eV (5 or 48%) higher. Of eight with a partial or stray path, it lowered one by 1.05 eV (75% of those barriers' mean). Of 11 with no barrier, it gave a saddle in one. ", "Energies are electronic ones, extrapolated to no smearing, with no zero-point, thermal or entropy terms and no spin–orbit coupling. They hold for this slab and coverage, and the slab's size wasn't varied for this case."], "reacting_bonds": {"mechanism_searched": "The molecule's F goes to Al. Its H goes to OH, which leaves as H₂O. The proton goes by way of a second HF, which takes it and gives up one of its own.", "site_and_mechanism": "over two atoms that aren't bonded", "bonds_to_form": ["Al85–F133", "F135–H134", "O101–H136"], "bonds_to_break": ["F133–H134", "F135–H136"], "bonds_free_to_break_or_stay": ["O101–Al87"]}, "outcome": "One saddle was found on the path. The step's largest rise is from the adsorbed complex to the products apart.", "values": [{"quantity": "barrier", "definition": "The energy of the saddle less that of the adsorbed complex. The path itself starts 0.15 eV above the latter, and no barrier between those two was calculated.", "eV": {"r²SCAN+rVV10": 0.4, "HSE06-D3(BJ)": 0.46, "rev-vdW-DF2": 0.39, "RPBE": 0.5}, "agreement": "The slab's 3 methods with dispersion span 0.07 eV, or 18% of r²SCAN+rVV10's value.", "zero_point_term_to_add_eV": {"r²SCAN+rVV10": 0.0}}, {"quantity": "saddle's energy from the gas", "definition": "The energy of the saddle less that of the reactants apart. It's negative where the saddle lies below the gas's level.", "eV": {"r²SCAN+rVV10": -1.22, "HSE06-D3(BJ)": -1.0, "rev-vdW-DF2": -1.08, "RPBE": -0.24}, "agreement": "The slab's 3 methods with dispersion agree on the sign, and span 0.22 eV, or 18% of r²SCAN+rVV10's value. RPBE, without dispersion, has the same sign as r²SCAN+rVV10.", "zero_point_term_to_add_eV": {"r²SCAN+rVV10": 0.16}}, {"quantity": "reverse barrier", "definition": "The energy of the saddle less that of the path's end.", "eV": {"r²SCAN+rVV10": 0.27, "HSE06-D3(BJ)": 0.25, "rev-vdW-DF2": 0.23, "RPBE": 0.23}, "agreement": "The slab's 3 methods with dispersion span 0.04 eV, or 15% of r²SCAN+rVV10's value.", "zero_point_term_to_add_eV": {"r²SCAN+rVV10": -0.04}}, {"quantity": "largest rise", "definition": "Each method's own largest rise from one state to a later one, between the reactants and the products, among the states that it calculated. In r²SCAN+rVV10 it's from the adsorbed complex to the products apart.", "eV": {"r²SCAN+rVV10": 1.19, "HSE06-D3(BJ)": 1.08, "rev-vdW-DF2": 1.07, "RPBE": 0.5}, "agreement": "The slab's 3 methods with dispersion span 0.12 eV, or 10% of r²SCAN+rVV10's value.", "zero_point_term_to_add_eV": {"r²SCAN+rVV10": -0.15}}, {"quantity": "adsorption energy", "definition": "The energy of the adsorbed complex less that of the reactants apart. It's negative where the gas binds, before it reacts. Only places near the reacting sites were searched.", "eV": {"r²SCAN+rVV10": -1.62, "HSE06-D3(BJ)": -1.46, "rev-vdW-DF2": -1.47, "RPBE": -0.74}, "agreement": "The slab's 3 methods with dispersion agree on the sign, and span 0.16 eV, or 10% of r²SCAN+rVV10's value. RPBE, without dispersion, has the same sign as r²SCAN+rVV10.", "zero_point_term_to_add_eV": {"r²SCAN+rVV10": 0.16}}, {"quantity": "reaction energy", "definition": "The energy of the products apart less that of the reactants apart. It's negative where the step releases energy. The surface after was relaxed from this path's end, and may not be in its lowest form.", "eV": {"r²SCAN+rVV10": -0.43, "HSE06-D3(BJ)": -0.38, "rev-vdW-DF2": -0.4, "RPBE": -0.51}, "agreement": "The slab's 3 methods with dispersion agree on the sign, and span 0.05 eV, or 12% of r²SCAN+rVV10's value. RPBE, without dispersion, has the same sign as r²SCAN+rVV10.", "zero_point_term_to_add_eV": {"r²SCAN+rVV10": 0.01}}, {"quantity": "reaction energy before anything leaves", "definition": "The energy of the path's end less that of the reactants apart.", "eV": {"r²SCAN+rVV10": -1.49, "HSE06-D3(BJ)": -1.25, "rev-vdW-DF2": -1.3, "RPBE": -0.46}, "agreement": "The slab's 3 methods with dispersion agree on the sign, and span 0.24 eV, or 16% of r²SCAN+rVV10's value. RPBE, without dispersion, has the same sign as r²SCAN+rVV10.", "zero_point_term_to_add_eV": {"r²SCAN+rVV10": 0.2}}, {"quantity": "desorption energy of what leaves", "definition": "The energy of the products apart less that of the path's end. It includes the surface's relaxation afterwards, and no barrier to it was searched for.", "eV": {"r²SCAN+rVV10": 1.06, "HSE06-D3(BJ)": 0.87, "rev-vdW-DF2": 0.9, "RPBE": -0.05}, "agreement": "The slab's 3 methods with dispersion agree on the sign, and span 0.19 eV, or 18% of r²SCAN+rVV10's value. RPBE, without dispersion, has the opposite sign to r²SCAN+rVV10.", "zero_point_term_to_add_eV": {"r²SCAN+rVV10": -0.2}}], "rate_constants": {"about": "log₁₀ of rates in s⁻¹ over one saddle at one site, by harmonic transition-state theory. Each takes its method's energies, and r²SCAN+rVV10's quantum vibrations of the atoms that the zero-point terms cover, with those under 50 cm⁻¹ raised to that. The spread is that of the methods with dispersion. It isn't the whole error, since tunnelling, other paths, anharmonic motion and the other atoms' entropy are left out. None is given where a barrier is too low for the theory, or from a molecule that the method binds by under 3kT. They haven't been checked against measurements, and aren't rates of growth or etching.", "tables": [{"of": "From the adsorbed complex over the saddle. The molecule can desorb instead, so this doesn't rank gases by how readily they react. The products lie above this saddle, so the whole step can be far slower.", "rates": [{"celsius": 25, "log10_per_second": {"r²SCAN+rVV10": 5.3, "HSE06-D3(BJ)": 4.3, "rev-vdW-DF2": 5.5, "RPBE": 3.6}, "spread_in_decades": 1.2}, {"celsius": 250, "log10_per_second": {"r²SCAN+rVV10": 8.2, "HSE06-D3(BJ)": 7.6, "rev-vdW-DF2": 8.2, "RPBE": 7.1}, "spread_in_decades": 0.6}, {"celsius": 600, "log10_per_second": {"r²SCAN+rVV10": 9.6, "HSE06-D3(BJ)": 9.3, "rev-vdW-DF2": 9.7, "RPBE": 9.0}, "spread_in_decades": 0.4}]}, {"of": "Backwards from the path's end over the saddle. The molecule can desorb instead, so this doesn't rank gases by how readily they react.", "rates": [{"celsius": 25, "log10_per_second": {"r²SCAN+rVV10": 8.5, "HSE06-D3(BJ)": 8.9, "rev-vdW-DF2": 9.3, "RPBE": null}, "spread_in_decades": 0.8}, {"celsius": 250, "log10_per_second": {"r²SCAN+rVV10": 10.1, "HSE06-D3(BJ)": 10.3, "rev-vdW-DF2": 10.5, "RPBE": null}, "spread_in_decades": 0.4}, {"celsius": 600, "log10_per_second": {"r²SCAN+rVV10": 10.8, "HSE06-D3(BJ)": 11.0, "rev-vdW-DF2": 11.1, "RPBE": null}, "spread_in_decades": 0.3}]}]}, "states": {"about": "All of these are r²SCAN+rVV10's, unless a key names another method. An atom's number is its place in the cell, and a bonded neighbour is any atom within about 1.3 times the sum of the covalent radii, which at a saddle can be a mere contact. Energies count from the surface before the step, with any arriving gas far away. An imaginary wavenumber is from DFT's curvature along a direction that the optimiser's model gave, so its size is roughly a lower limit. Stiff vibrations are the harmonic ones above 1300 cm⁻¹, of the atoms around the reacting bonds alone. A slab's gap and edges are those of the whole thin slab at its k-points, surface states and underside included, so they aren't the material's own. Where a molecule has no bound empty level, its LUMO is a state of its box. The dipole is the whole cell's, and is positive where its positive end is on top. Bader's charges are from VASP's smooth valence density, in basins that critic2 found, and in tests lay up to 0.23 e from those of our DFT code (about 6% of Si's, and 10% of H's). ", "in_order": [{"state": "the surface before the step", "is": "a minimum", "lengths_Å": {"O101–Al87": 1.74}, "stiff_vibrations_per_cm": [3336, 3339, 3752, 3759], "bonded_neighbours_Å": {"Al85": "O97 1.74, N79 1.89, N81 1.89, N91 1.90", "Al87": "O101 1.74, N81 1.89, N83 1.89, N93 1.90", "O101": "H102 0.97, Al87 1.74"}, "bader_charges_e": {"Al85": 2.43, "Al87": 2.43, "O101": -1.46}, "gap_eV": {"r²SCAN+rVV10": 5.09, "HSE06-D3(BJ)": 5.85}, "band_edges_from_the_vacuum_eV": {"r²SCAN+rVV10": {"highest_filled": -6.95, "lowest_empty": -1.85}, "HSE06-D3(BJ)": {"highest_filled": -7.55, "lowest_empty": -1.69}}, "dipole_e_Å": -0.01}, {"state": "the first arriving gas", "is": "a molecule of HF", "lengths_Å": {"F133–H134": 0.92}, "stiff_vibrations_per_cm": [4055], "bonded_neighbours_Å": {"F133": "H134 0.92", "H134": "F133 0.92"}, "bader_charges_e": {"F133": -0.77, "H134": 0.77}, "homo_lumo_gap_eV": {"r²SCAN+rVV10": 9.72, "HSE06-D3(BJ)": 10.73}}, {"state": "the second arriving gas", "is": "a molecule of HF", "lengths_Å": {"F135–H136": 0.92}, "stiff_vibrations_per_cm": [4055], "bonded_neighbours_Å": {"F135": "H136 0.92", "H136": "F135 0.92"}, "bader_charges_e": {"F135": -0.77, "H136": 0.77}, "homo_lumo_gap_eV": {"r²SCAN+rVV10": 9.72, "HSE06-D3(BJ)": 10.73}}, {"state": "the adsorbed complex", "is": "a minimum off the path, the lowest that was found with the gas whole, which may lie at another site", "energy_eV": -1.62, "lengths_Å": {"F135–H134": 3.49, "F133–H134": 1.0, "F135–H136": 1.03, "H136–O101": 1.36, "H134–O99": 1.44}, "stiff_vibrations_per_cm": [1328, 2164, 2567, 3340, 3365, 3372, 3726], "bonded_neighbours_Å": {"O99": "H100 0.98, Al86 1.76", "O101": "H102 0.99, Al87 1.76", "F133": "H134 1.00", "H134": "F133 1.00", "F135": "H136 1.03", "H136": "F135 1.03"}, "bader_charges_e": {"O99": -1.47, "O101": -1.47, "F133": -0.81, "H134": 0.74, "F135": -0.81, "H136": 0.73, "sum over the atoms from the gas": -0.15}, "gap_eV": {"r²SCAN+rVV10": 5.14, "HSE06-D3(BJ)": 5.9}, "dipole_e_Å": -0.37}, {"state": "the path's start", "is": "a minimum", "energy_eV": -1.47, "lengths_Å": {"Al85–F133": 3.57, "F135–H134": 1.46, "O101–H136": 1.22, "F133–H134": 0.97, "F135–H136": 1.12, "O101–Al87": 1.78}}, {"state": "the saddle", "is": "a saddle", "energy_eV": -1.22, "lengths_Å": {"Al85–F133": 2.58, "F135–H134": 1.17, "O101–H136": 1.04, "F133–H134": 1.1, "F135–H136": 1.4, "O101–Al87": 1.83}, "angles_deg": {"H134–F133–Al85": 111, "F133–H134–F135": 164, "H136–F135–H134": 82, "F135–H136–O101": 166, "Al87–O101–H136": 125}, "stiff_vibrations_per_cm": [1427, 1530, 1689, 2557, 2794, 3328, 3348, 3763], "bonded_neighbours_Å": {"Al85": "O97 1.75, N91 1.89, N81 1.92, N79 1.92", "Al87": "O101 1.83, N93 1.87, N81 1.88, N83 1.90", "O101": "H102 1.02, H136 1.04, Al87 1.83", "F133": "H134 1.10", "H134": "F133 1.10, F135 1.17", "F135": "H134 1.17", "H136": "O101 1.04"}, "bader_charges_e": {"Al85": 2.44, "Al87": 2.44, "O101": -1.47, "F133": -0.83, "H134": 0.73, "F135": -0.78, "H136": 0.71}, "gap_eV": {"r²SCAN+rVV10": 5.11, "HSE06-D3(BJ)": 5.88}, "dipole_e_Å": -0.19}, {"state": "the path's end", "is": "a minimum", "energy_eV": -1.49, "lengths_Å": {"Al85–F133": 2.16, "F135–H134": 0.97, "O101–H136": 0.98, "F133–H134": 1.45, "F135–H136": 1.76, "O101–Al87": 1.91}, "stiff_vibrations_per_cm": [1717, 2408, 3081, 3311, 3342, 3517, 3840], "bonded_neighbours_Å": {"Al85": "O97 1.78, N91 1.91, N81 1.92, N79 1.96, F133 2.16", "Al87": "N93 1.89, N81 1.91, N83 1.98, O101 1.91, F133 1.93", "O101": "H136 0.98, H102 1.04, Al87 1.91", "F133": "Al87 1.93, Al85 2.16", "H134": "F135 0.97", "F135": "H134 0.97", "H136": "O101 0.98"}, "bader_charges_e": {"Al85": 2.45, "Al87": 2.46, "O101": -1.44, "F133": -0.88, "H134": 0.77, "F135": -0.8, "H136": 0.69}, "gap_eV": {"r²SCAN+rVV10": 5.02, "HSE06-D3(BJ)": 5.77}, "dipole_e_Å": 0.08, "other_bonds_since_the_reactants": "Al87–F133 formed"}, {"state": "the surface after the step", "is": "a minimum", "lengths_Å": {"Al85–F133": 3.38}, "stiff_vibrations_per_cm": [3330, 3335, 3812], "bonded_neighbours_Å": {"Al85": "O97 1.74, N79 1.89, N81 1.89, N91 1.89", "Al87": "F133 1.68, N83 1.88, N81 1.88, N93 1.89", "F133": "Al87 1.68"}, "bader_charges_e": {"Al85": 2.43, "Al87": 2.44, "F133": -0.87}, "gap_eV": {"r²SCAN+rVV10": 5.11, "HSE06-D3(BJ)": 5.87}, "band_edges_from_the_vacuum_eV": {"r²SCAN+rVV10": {"highest_filled": -7.17, "lowest_empty": -2.06}, "HSE06-D3(BJ)": {"highest_filled": -7.78, "lowest_empty": -1.91}}, "dipole_e_Å": -0.12, "other_bonds_since_the_reactants": "Al87–F133 formed"}, {"state": "the first leaving gas", "is": "a molecule of HF", "lengths_Å": {"F135–H134": 0.92}, "stiff_vibrations_per_cm": [4049], "bonded_neighbours_Å": {"H134": "F135 0.92", "F135": "H134 0.92"}, "bader_charges_e": {"H134": 0.76, "F135": -0.76}, "homo_lumo_gap_eV": {"r²SCAN+rVV10": 9.72, "HSE06-D3(BJ)": 10.73}}, {"state": "the second leaving gas", "is": "a molecule of H₂O", "lengths_Å": {"O101–H136": 0.96}, "stiff_vibrations_per_cm": [1637, 3783, 3887], "bonded_neighbours_Å": {"O101": "H136 0.96, H102 0.96", "H136": "O101 0.96"}, "bader_charges_e": {"O101": -1.23, "H136": 0.62}, "homo_lumo_gap_eV": {"r²SCAN+rVV10": 7.2, "HSE06-D3(BJ)": 7.96}}]}, "structures": {"about": "Positions in Å of the reacting groups and the atoms that hold them, with the vacuum along +z. The minima and saddles are r²SCAN+rVV10's. The slab is periodic in its plane, so two bonded atoms may be printed a cell apart.", "the path's start": "N79 -3.24 6.06 16.23; N81 -0.49 7.52 16.28; N83 2.24 8.99 16.23; Al85 -2.15 7.28 17.18; Al87 0.62 8.77 17.13; N91 -3.03 8.95 17.07; N93 -0.29 10.42 17.08; O97 -2.02 6.62 18.77; O101 1.07 8.38 18.81; H102 1.93 8.79 19.08; F133 -1.94 9.79 19.70; H134 -1.39 9.14 20.16; F135 -0.47 8.08 20.55; H136 0.31 8.21 19.76", "the saddle": "N79 -3.23 6.07 16.24; N81 -0.49 7.52 16.32; N83 2.23 8.99 16.24; Al85 -2.15 7.29 17.25; Al87 0.59 8.79 17.19; N91 -3.05 8.95 17.06; N93 -0.27 10.45 17.06; O97 -2.11 6.39 18.75; O101 1.33 8.36 18.81; H102 2.20 8.83 19.03; F133 -1.28 8.97 19.01; H134 -0.85 8.44 19.88; F135 -0.21 7.76 20.58; H136 0.79 8.09 19.65", "the path's end": "N79 -3.23 6.09 16.25; N81 -0.49 7.51 16.28; N83 2.20 8.99 16.29; Al85 -2.11 7.31 17.29; Al87 0.52 8.77 17.31; N91 -3.04 8.96 17.08; N93 -0.28 10.47 17.07; O97 -2.27 6.34 18.77; O101 1.55 8.45 18.89; H102 2.45 8.94 19.03; F133 -0.88 8.49 18.61; H134 -0.66 8.30 20.03; F135 -0.24 8.06 20.87; H136 1.10 8.32 19.75"}, "run_times": ["search for the step's paths with the learned potential PET-MAD and D3(BJ) (136 atoms): 4,123 s on 16 vCPUs (AMD EPYC).", "starts for a second search with the learned potential PET-MAD and D3(BJ) (136 atoms): 525 s on 8 vCPUs (AMD EPYC).", "searches for saddles and their ends with a learned potential, and not DFT (136 atoms): 67 s on one shared H100.", "single points on a second search's paths with the learned potential PET-MAD and D3(BJ) (136 atoms): 89 s on 4 vCPUs (AMD EPYC).", "r²SCAN+rVV10 relaxation in VASP, with the learned potential PET-MAD choosing the steps, 11 runs (131 to 136 atoms): 247 to 636 s each on 32 vCPUs (AMD EPYC, Intel Xeon).", "r²SCAN+rVV10 single point in VASP, after a rough start in RPBE, 14 runs (131 to 136 atoms): 165 to 388 s each on 32 vCPUs (AMD EPYC, Intel Xeon).", "r²SCAN+rVV10 relaxation of a molecule in VASP, with the learned potential PET-MAD choosing the steps, 3 runs (2 to 3 atoms): 71 to 112 s each on 8 vCPUs (AMD EPYC).", "r²SCAN+rVV10 single point of a molecule in VASP, after a rough start in RPBE, 3 runs (2 to 3 atoms): 82 to 94 s each on 8 vCPUs (AMD EPYC).", "r²SCAN+rVV10 search for saddles and their ends in VASP, with the learned potential PET-MAD choosing the steps (136 atoms): 3,577 s on 32 vCPUs (AMD EPYC).", "search for the lowest product with the learned potential PET-MAD and D3(BJ), 2 runs (134 to 136 atoms): 293 to 324 s each on 16 vCPUs (AMD EPYC).", "first guesses at the step's saddles with the learned potential PET-MAD and D3(BJ) (134 atoms): 247 s on 16 vCPUs (AMD EPYC).", "relaxations with a learned potential, and not DFT (131 atoms): 24 s on one shared H100.", "relaxations with the learned potential PET-MAD and D3(BJ) (131 atoms): 41 s on 8 vCPUs (AMD EPYC).", "rev-vdW-DF2 single point in VASP, after a rough start in RPBE, 6 runs (131 to 136 atoms): 138 to 414 s each on 16 vCPUs (AMD EPYC, Intel Xeon).", "RPBE single point in VASP, after a rough start in RPBE, 6 runs (131 to 136 atoms): 117 to 171 s each on 16 vCPUs (AMD EPYC, Intel Xeon).", "HSE06-D3(BJ) single point in VASP, after a rough start in RPBE, 6 runs (131 to 136 atoms): 259 to 353 s each on 32 vCPUs (AMD EPYC, Intel Xeon).", "rev-vdW-DF2 single point of a molecule in VASP, after a rough start in RPBE, 3 runs (2 to 3 atoms): 25 to 34 s each on 8 vCPUs (AMD EPYC, Intel Xeon).", "RPBE single point of a molecule in VASP, after a rough start in RPBE, 3 runs (2 to 3 atoms): 17 to 20 s each on 8 vCPUs (AMD EPYC, Intel Xeon).", "HSE06-D3(BJ) single point of a molecule in VASP, after a rough start in RPBE, 3 runs (2 to 3 atoms): 24 to 30 s each on 8 vCPUs (AMD EPYC, Intel Xeon).", "r²SCAN+rVV10 force constants by finite differences in VASP, 5 runs (131 to 136 atoms): 3,032 to 6,661 s each on 32 vCPUs (AMD EPYC, Intel Xeon).", "r²SCAN+rVV10 force constants by finite differences in VASP, 3 runs (2 to 3 atoms): 263 to 384 s each on 8 vCPUs (AMD EPYC, Intel Xeon)."]}